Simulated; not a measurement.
{"formula": "Co2RhS4", "space_group": "Imma", "property": "altermagnetism and spin splitting", "method": {"name": "r²SCAN", "program": "dft", "known_error": "Its classing of a given order agreed with a second analysis for all 137 antiferromagnets in our tests, so it is as sure as the calculated order and structure."}, "notes": ["The remaining notes are on the crystal's structure and ground state.", "r²SCAN's large moments can open a gap in a chalcogenide or pnictide of Fe, Co or Ni that is really a metal, as FeSe is, though a real gap may also be over twice as wide.", "r²SCAN can choose the wrong magnetic order, or give one to a crystal that really has none."], "values": {"is_altermagnet": false, "largest_spin_moment_within_a_sphere_μB": 2.07}, "structure": {"cell": {"a": 6.781, "b": 6.86, "c": 9.65}, "sites": [["Co", "4c", 0.25, 0.25, 0.25], ["Co", "4e", 0, 0.25, 0.6252], ["Rh", "4a", 0, 0, 0], ["S", "8h", 0, 0.027, 0.2439], ["S", "8i", 0.2357, 0.25, 0.0153]], "relaxed_in": "r²SCAN", "starting_structure": "a calculated one from the Materials Project"}, "ground_state": {"method": "r²SCAN", "program": "dft", "energy_above_hull_meV_per_atom": 6, "magnetic_order": "antiferromagnetic"}, "notes_on_the_results": {"notes": ["In the calculated order, spins are opposed in all of the Co2–Co2 pairs at 4.16 Å and in all at 4.20 Å. An element's sites are numbered as they come in the structure. The real crystal's pattern can be another.", "It isn't an altermagnet, since an inversion takes one spin's atoms to the other's, which makes the two spins' bands the same at every k-point. None of the orders that were searched is one."]}}